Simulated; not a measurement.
{"material": "NbB₂ on InGaP₂(001)", "family": "semiconductors under one contact", "design": {"semiconductor": "InGaP2", "face": "(001)", "contact": "NbB2"}, "name": "NbB₂ on InGaP₂(001)", "semiconductor": "InGaP2", "semiconductor_face": "(001)", "contact": "NbB2", "contact_structure": "AlB₂ type", "contact_space_group": "P6/mmm", "spin": "none, so any magnetic order is left out", "terminating_element": null, "segregated_element": null, "method": "Periodic cells of alternating semiconductor and contact, each with two interfaces and its own orientation of the contact, which takes the strain. The learned potential PET-MAD chose each cell's endings and arrangement. Our DFT code then relaxed all but the semiconductor's middle in r²SCAN (PAW, 480 eV). A barrier joins r²SCAN's Fermi level to the bulk's HSE06 band edges through the electrostatic potential in that middle, with spin–orbit coupling in the valence edge. It and the interface energy are means of the cell's two interfaces. The interface energy is against the bulk semiconductor and the strained contact, whose strain energy is the learned potential's, at the chemical potentials given, and against the pure element for any added atoms. A relaxation has settled once its forces are under 0.12 eV/Å and the next step promises under 0.03 eV, or once they are under 0.35 eV/Å and two steps have gained under 0.03 eV.", "check_against_measurements": {"summary": "The calculated electron barriers were compared with 84 published values, for cleanly laid metals and a few silicides on 16 semiconductors, and their difference between two semiconductors under one contact was 0.42 eV off (root mean square), or 0.38 eV without two partly finished cases. Diamond, SiC, GaN and ZnO were then set aside, as their barriers had been 0.6 to 1.2 eV off in separate checks of changing the contact, and on the other eleven it was 0.30 eV off, against 0.58 eV for predicting none, with barriers that were 0.16 eV too low on average, and nearly 0.4 eV on ZnS, ZnTe and CdTe. The difference between two contacts on one III–V crystal was worse than predicting none, and so was that between two nitrides or other such compounds on Si or Ge. On Ge, counting a later comparison, six of the seven contacts that were calculated under 0.35 eV measure 0.49 to 0.60. The ordered alloys, InAs, GaSb, AlSb, AlP, BP, BAs, BeTe, CdSe, the polar faces of CdS, compound contacts on any of these but Si and Ge, hole barriers, interface energies and the effect of changing the face are unchecked.", "properties": {"electron barrier": {"bar": "missed, with an error in a change of 0.42 eV, against a bar of 0.40 and 1.50 for predicting no change, once two partly finished cases are counted", "least_change_taken_as_resolved": "0.45 eV"}}, "failed": {"a barrier's change between two contacts on one III–V crystal": "an error in a change of 0.22 eV, against a bar of 0.40 and 0.17 for predicting no change", "a barrier's change between two nitrides or other such compounds on Si or Ge": "an error in a change of 0.36 eV, against a bar of 0.40 and 0.26 for predicting no change"}}, "notes": ["every interface is clean and at 0 K; the search lets the outer 3 to 4 Å of each crystal mix, which for a reactive metal can take up most or all of the contact, as that may be only 11 Å thick", "the search is short and can miss the lowest arrangement, and the barriers have no image lowering or band bending", "the k-mesh is shifted to leave out the zone's centre, so states at a band's very edge aren't sampled; a negative barrier means that the Fermi level lies in the band, and its size is rough", "VASP supplied the band edges' small steps from the k-mesh to the true extrema, and the spin–orbit shift", "InGaP₂ is an ordered crystal, which stands for the alloy with equal parts"], "caution": "Some of these results are doubtful; see the notes after them.", "electron_barrier_eV": 0.82, "hole_barrier_eV": 0.92, "hse06_band_gap_eV": 1.73, "interface_energy_J_per_m2": 0.96, "values_are": "means over the cells", "cells_without_a_result": 0, "barrier_standard_error_eV": 0.12, "barrier_standard_error_is": "from the difference between a cell's two interfaces", "chemical_potentials_against_the_elements_eV": {"In": -0.56, "Ga": -0.56, "P": -0.28, "Nb": -1.13, "B": -0.57}, "cells": [{"contact_face": "(0001)", "contact_strains_percent": [5.3, 1.4], "area_angstrom2": 80.1, "formula": "B72Ga26In20Nb45P51", "electron_barrier_eV": 0.6, "hole_barrier_eV": 1.14, "interface_energy_J_per_m2": 0.69, "rough_electron_barriers_at_the_semiconductors_upper_and_lower_faces_from_the_field_in_its_middle_eV": [0.67, 0.52], "k_mesh": [6, 2, 1], "largest_force_eV_per_angstrom": 0.052, "relaxation_settled": true, "thickest_mixed_layer_angstrom": 0.0, "contact_atoms": 117, "contact_atoms_over_3.6_angstrom_from_the_semiconductors": 85, "structure_from_the_learned_potential": {"lattice_angstrom": [[4.002, 4.002, 0.0], [-12.006, 8.004, 0.0], [6.507, -2.712, 42.129]], "species": ["Nb", "Nb", "Nb", "Nb", "Nb", "Nb", "Nb", "Nb", "Nb", "B", "B", "B", "B", "B", "B", "B", "B", "B", "B", "B", "B", "B", "B", "B", "B", "B", "B", "Nb", "Nb", "Nb", "Nb", "Nb", "Nb", "Nb", "Nb", "Nb", "P", "P", "P", "P", "P", "Ga", "Ga", "Ga", "Ga", "Ga", "Ga", "P", "P", "P", "P", "P", "In", "In", "In", "In", "In", "P", "P", "P", "P", "P", "Ga", "Ga", "Ga", "Ga", "Ga", "P", "P", "P", "P", "P", "In", "In", "In", "In", "In", "P", "P", "P", "P", "P", "Ga", "Ga", "Ga", "Ga", "Ga", "P", "P", "P", "P", "P", "In", "In", "In", "In", "In", "P", "P", "P", "P", "P", "Ga", "Ga", "Ga", "Ga", "Ga", "P", "P", "P", "P", "P", "In", "In", "In", "In", "In", "P", "P", "P", "P", "P", "Ga", "Ga", "Ga", "Ga", "Ga", "P", "P", "P", "P", "P", "P", "Nb", "Nb", "Nb", "Nb", "Nb", "Nb", "Nb", "Nb", "Nb", "B", "B", "B", "B", "B", "B", "B", "B", "B", "B", "B", "B", "B", "B", "B", "B", "B", "B", "Nb", "Nb", "Nb", "Nb", "Nb", "Nb", "Nb", "Nb", "Nb", "B", "B", "B", "B", "B", "B", "B", "B", "B", "B", "B", "B", "B", "B", "B", "B", "B", "B", "Nb", "Nb", "Nb", "Nb", "Nb", "Nb", "Nb", "Nb", "Nb", "B", "B", "B", "B", "B", "B", "B", "B", "B", "B", "B", "B", "B", "B", "B", "B", "B", "B"], "cartesian_positions_angstrom": [[-0.392, 0.749, -17.671], [-9.287, 9.646, -17.671], [-1.738, 6.079, -17.658], [0.492, 3.867, -17.661], [-6.166, 10.528, -17.657], [-3.956, 8.305, -17.654], [-2.623, 2.97, -17.654], [-4.848, 5.19, -17.652], [-7.063, 7.419, -17.65], [-3.535, 6.514, -16.044], [-7.497, 9.21, -16.038], [-10.612, 8.301, -16.037], [0.924, 2.082, -16.036], [2.272, 3.427, -16.03], [-7.959, 10.965, -16.029], [0.061, 5.635, -16.025], [-8.84, 7.862, -16.023], [-0.84, 2.539, -16.024], [-4.415, 3.398, -16.014], [-8.384, 6.089, -16.014], [-2.184, 7.859, -16.014], [1.828, 5.196, -16.01], [-3.059, 4.737, -16.0], [-5.722, 8.748, -15.995], [-1.289, 4.306, -15.994], [-6.627, 5.631, -15.983], [-5.297, 6.98, -15.98], [-9.296, 9.64, -14.537], [-4.798, 5.192, -14.508], [-0.362, 0.769, -14.511], [-1.747, 6.101, -14.496], [-3.93, 8.281, -14.47], [-7.125, 7.46, -14.472], [-6.146, 10.494, -14.462], [0.476, 3.856, -14.461], [-2.627, 2.911, -14.438], [-0.813, 2.458, -12.743], [-3.52, 6.356, -12.712], [-0.079, 5.724, -12.692], [-8.287, 6.077, -12.664], [-7.635, 9.563, -12.654], [-10.712, 8.32, -12.409], [2.618, 3.411, -12.395], [-4.048, 4.068, -11.83], [-3.906, 8.147, -11.296], [-7.736, 7.828, -11.144], [-0.21, 4.004, -11.089], [-5.865, 4.098, -10.174], [-9.897, 8.035, -10.194], [1.92, 3.91, -10.176], [-2.288, 4.087, -10.102], [-5.801, 7.933, -9.944], [-2.046, 2.025, -8.652], [-2.022, 6.086, -8.607], [-6.026, 10.04, -8.591], [-10.02, 9.981, -8.57], [-5.926, 5.932, -8.447], [-8.017, 6.012, -7.032], [-0.014, 5.988, -7.05], [-3.94, 6.014, -6.959], [-8.015, 10.009, -7.033], [-0.04, 1.987, -7.065], [-8.004, 8.004, -5.714], [-4.002, 4.002, -5.714], [-4.002, 8.004, -5.714], [0.0, 0.0, -5.714], [0.0, 4.002, -5.714], [-10.005, 8.004, -4.406], [-2.001, 8.004, -4.406], [-6.003, 8.004, -4.406], [2.001, 4.002, -4.406], [-2.001, 4.002, -4.406], [-6.003, 10.005, -2.857], [-2.001, 6.003, -2.857], [-6.003, 6.003, -2.857], [2.001, 2.001, -2.857], [-2.001, 2.001, -2.857], [-8.004, 6.003, -1.308], [0.0, 6.003, -1.308], [-4.002, 6.003, -1.308], [-8.004, 10.005, -1.308], [0.0, 2.001, -1.308], [-8.004, 8.004, 0.0], [-4.002, 4.002, 0.0], [-4.002, 8.004, 0.0], [0.0, 0.0, 0.0], [0.0, 4.002, 0.0], [-10.005, 8.004, 1.308], [-2.001, 8.004, 1.308], [-6.003, 8.004, 1.308], [2.001, 4.002, 1.308], [-2.001, 4.002, 1.308], [-6.003, 10.005, 2.857], [-2.001, 6.003, 2.857], [-6.003, 6.003, 2.857], [2.001, 2.001, 2.857], [-2.001, 2.001, 2.857], [-8.004, 6.003, 4.406], [0.0, 6.003, 4.406], [-4.002, 6.003, 4.406], [-8.004, 10.005, 4.406], [0.0, 2.001, 4.406], [-8.004, 8.004, 5.714], [-4.002, 4.002, 5.714], [-4.002, 8.004, 5.714], [0.0, 0.0, 5.714], [0.0, 4.002, 5.714], [-10.008, 8.046, 6.992], [-2.016, 7.991, 7.063], [-6.002, 7.95, 7.043], [2.016, 3.977, 7.003], [-2.002, 4.021, 7.031], [-6.051, 10.027, 8.459], [-1.952, 1.986, 8.513], [-9.972, 10.014, 8.585], [-2.028, 5.995, 8.635], [-6.027, 5.962, 8.655], [0.072, 5.955, 10.065], [-8.146, 6.088, 10.083], [0.028, 2.007, 10.1], [-7.953, 10.03, 10.128], [-4.021, 5.916, 10.266], [-4.373, 8.056, 11.269], [0.024, 0.028, 11.409], [0.124, 3.998, 11.431], [-8.138, 8.075, 11.454], [-3.778, 3.833, 11.54], [2.098, 3.996, 12.778], [-10.058, 8.515, 12.825], [-6.21, 7.848, 12.841], [-1.783, 3.396, 12.845], [-1.176, 6.576, 12.991], [-3.086, 8.688, 13.056], [-0.594, 4.738, 14.652], [-8.118, 8.277, 14.669], [1.706, 2.414, 14.663], [-1.484, 1.612, 14.665], [-3.659, 3.783, 14.676], [-5.946, 6.074, 14.696], [-4.981, 9.094, 14.714], [-7.239, 11.386, 14.724], [-2.762, 6.958, 14.786], [-9.456, 6.926, 16.194], [-0.107, 2.913, 16.187], [1.213, 4.258, 16.196], [-4.117, 5.586, 16.212], [-6.816, 9.587, 16.209], [0.311, 1.137, 16.204], [0.785, 6.039, 16.218], [-8.579, 10.022, 16.218], [2.972, 3.791, 16.216], [-7.682, 6.498, 16.226], [-2.329, 5.13, 16.231], [-1.88, 3.381, 16.228], [-9.916, 8.677, 16.234], [-5.441, 4.261, 16.245], [-6.352, 7.829, 16.247], [-0.978, 6.488, 16.255], [-4.581, 7.371, 16.258], [-3.214, 8.728, 16.274], [1.656, 2.469, 17.852], [-1.449, 1.588, 17.856], [-7.241, 11.367, 17.862], [-8.13, 8.259, 17.866], [-5.014, 9.154, 17.869], [-5.894, 6.048, 17.872], [-0.55, 4.698, 17.867], [-3.658, 3.818, 17.872], [-2.775, 6.927, 17.886], [-4.11, 5.599, 19.525], [-0.994, 6.485, 19.523], [-6.34, 7.823, 19.524], [-3.224, 8.712, 19.525], [-8.567, 10.041, 19.52], [-9.455, 6.931, 19.52], [1.225, 4.259, 19.516], [0.329, 1.146, 19.518], [-1.884, 3.372, 19.52], [-5.453, 4.256, 19.526], [-2.338, 5.143, 19.527], [-7.684, 6.48, 19.523], [-4.566, 7.372, 19.529], [-9.911, 8.698, 19.519], [-6.799, 9.59, 19.521], [-0.12, 2.915, 19.518], [2.988, 3.805, 19.516], [0.773, 6.03, 19.52], [-5.895, 6.042, 21.169], [-2.779, 6.929, 21.17], [-8.123, 8.262, 21.171], [-5.009, 9.154, 21.172], [1.66, 2.478, 21.168], [-7.235, 11.373, 21.171], [-0.555, 4.702, 21.168], [-1.449, 1.59, 21.169], [-3.666, 3.814, 21.169], [-4.109, 5.597, 22.815], [-0.995, 6.486, 22.819], [-6.338, 7.824, 22.819], [-3.223, 8.712, 22.815], [-8.564, 10.042, 22.821], [-9.452, 6.933, 22.82], [1.222, 4.262, 22.823], [0.33, 1.148, 22.82], [-1.886, 3.374, 22.821], [-5.452, 4.256, 22.814], [-2.339, 5.144, 22.817], [-7.682, 6.48, 22.817], [-4.566, 7.37, 22.814], [-9.909, 8.7, 22.821], [-6.795, 9.592, 22.819], [-0.121, 2.918, 22.824], [2.988, 3.808, 22.821], [0.771, 6.031, 22.819]]}, "structure_relaxed_in_r2scan": {"lattice_angstrom": [[4.002, 4.002, 0.0], [-12.006, 8.004, 0.0], [6.509, -2.703, 42.005]], "species": ["Nb", "Nb", "Nb", "Nb", "Nb", "Nb", "Nb", "Nb", "Nb", "B", "B", "B", "B", "B", "B", "B", "B", "B", "B", "B", "B", "B", "B", "B", "B", "B", "B", "Nb", "Nb", "Nb", "Nb", "Nb", "Nb", "Nb", "Nb", "Nb", "P", "P", "P", "P", "P", "Ga", "Ga", "Ga", "Ga", "Ga", "Ga", "P", "P", "P", "P", "P", "In", "In", "In", "In", "In", "P", "P", "P", "P", "P", "Ga", "Ga", "Ga", "Ga", "Ga", "P", "P", "P", "P", "P", "In", "In", "In", "In", "In", "P", "P", "P", "P", "P", "Ga", "Ga", "Ga", "Ga", "Ga", "P", "P", "P", "P", "P", "In", "In", "In", "In", "In", "P", "P", "P", "P", "P", "Ga", "Ga", "Ga", "Ga", "Ga", "P", "P", "P", "P", "P", "In", "In", "In", "In", "In", "P", "P", "P", "P", "P", "Ga", "Ga", "Ga", "Ga", "Ga", "P", "P", "P", "P", "P", "P", "Nb", "Nb", "Nb", "Nb", "Nb", "Nb", "Nb", "Nb", "Nb", "B", "B", "B", "B", "B", "B", "B", "B", "B", "B", "B", "B", "B", "B", "B", "B", "B", "B", "Nb", "Nb", "Nb", "Nb", "Nb", "Nb", "Nb", "Nb", "Nb", "B", "B", "B", "B", "B", "B", "B", "B", "B", "B", "B", "B", "B", "B", "B", "B", "B", "B", "Nb", "Nb", "Nb", "Nb", "Nb", "Nb", "Nb", "Nb", "Nb", "B", "B", "B", "B", "B", "B", "B", "B", "B", "B", "B", "B", "B", "B", "B", "B", "B", "B"], "cartesian_positions_angstrom": [[-0.398, 0.74, -17.664], [-9.29, 9.639, -17.664], [-1.755, 6.066, -17.654], [0.497, 3.864, -17.653], [-6.174, 10.539, -17.651], [-3.969, 8.294, -17.641], [-2.628, 2.975, -17.648], [-4.863, 5.177, -17.642], [-7.055, 7.416, -17.641], [-3.556, 6.491, -16.034], [-7.505, 9.212, -16.032], [-10.602, 8.315, -15.999], [0.911, 2.063, -16.002], [2.288, 3.437, -16.004], [-7.971, 10.958, -16.001], [0.056, 5.627, -16.028], [-8.844, 7.852, -15.987], [-0.843, 2.532, -16.025], [-4.43, 3.382, -15.976], [-8.392, 6.091, -16.006], [-2.182, 7.853, -15.974], [1.812, 5.185, -15.982], [-3.071, 4.729, -15.965], [-5.74, 8.746, -15.964], [-1.309, 4.284, -15.986], [-6.64, 5.61, -15.958], [-5.296, 6.978, -15.948], [-9.283, 9.662, -14.512], [-4.802, 5.2, -14.5], [-0.37, 0.77, -14.503], [-1.762, 6.072, -14.517], [-3.942, 8.274, -14.458], [-7.13, 7.442, -14.484], [-6.16, 10.484, -14.448], [0.435, 3.839, -14.476], [-2.645, 2.871, -14.425], [-0.83, 2.471, -12.752], [-3.528, 6.376, -12.734], [-0.075, 5.699, -12.724], [-8.307, 6.082, -12.682], [-7.562, 9.409, -12.729], [-10.659, 8.416, -12.434], [2.634, 3.394, -12.397], [-4.052, 4.072, -11.876], [-3.909, 8.156, -11.321], [-7.739, 7.798, -11.109], [-0.231, 4.004, -11.091], [-5.87, 4.096, -10.191], [-9.904, 8.04, -10.201], [1.914, 3.933, -10.184], [-2.311, 4.087, -10.1], [-5.783, 7.932, -9.929], [-2.037, 2.029, -8.646], [-2.022, 6.094, -8.614], [-6.023, 10.046, -8.594], [-10.011, 9.992, -8.585], [-5.914, 5.917, -8.451], [-8.008, 6.014, -7.031], [-0.012, 5.99, -7.047], [-3.933, 6.011, -6.954], [-8.012, 10.012, -7.029], [-0.028, 1.994, -7.058], [-8.004, 8.004, -5.714], [-4.002, 4.002, -5.714], [-4.002, 8.004, -5.714], [0.0, 0.0, -5.714], [0.0, 4.002, -5.714], [-10.005, 8.004, -4.406], [-2.001, 8.004, -4.406], [-6.003, 8.004, -4.406], [2.001, 4.002, -4.406], [-2.001, 4.002, -4.406], [-6.003, 10.005, -2.857], [-2.001, 6.003, -2.857], [-6.003, 6.003, -2.857], [2.001, 2.001, -2.857], [-2.001, 2.001, -2.857], [-8.004, 6.003, -1.308], [0.0, 6.003, -1.308], [-4.002, 6.003, -1.308], [-8.004, 10.005, -1.308], [0.0, 2.001, -1.308], [-8.004, 8.004, 0.0], [-4.002, 4.002, 0.0], [-4.002, 8.004, 0.0], [0.0, 0.0, 0.0], [0.0, 4.002, 0.0], [-10.005, 8.004, 1.308], [-2.001, 8.004, 1.308], [-6.003, 8.004, 1.308], [2.001, 4.002, 1.308], [-2.001, 4.002, 1.308], [-6.003, 10.005, 2.857], [-2.001, 6.003, 2.857], [-6.003, 6.003, 2.857], [2.001, 2.001, 2.857], [-2.001, 2.001, 2.857], [-8.004, 6.003, 4.406], [0.0, 6.003, 4.406], [-4.002, 6.003, 4.406], [-8.004, 10.005, 4.406], [0.0, 2.001, 4.406], [-8.004, 8.004, 5.714], [-4.002, 4.002, 5.714], [-4.002, 8.004, 5.714], [0.0, 0.0, 5.714], [0.0, 4.002, 5.714], [-10.008, 8.04, 6.99], [-2.012, 7.994, 7.052], [-5.998, 7.958, 7.036], [2.016, 3.987, 7.011], [-1.994, 4.017, 7.042], [-6.04, 10.026, 8.476], [-1.954, 1.982, 8.556], [-9.956, 10.009, 8.594], [-2.0, 6.005, 8.644], [-6.005, 5.966, 8.654], [0.075, 6.008, 10.122], [-8.125, 6.105, 10.087], [0.054, 1.983, 10.121], [-7.94, 10.01, 10.146], [-3.999, 5.927, 10.263], [-4.357, 8.062, 11.273], [0.06, -0.003, 11.453], [0.125, 3.996, 11.431], [-8.122, 8.067, 11.517], [-3.778, 3.907, 11.648], [2.106, 4.021, 12.78], [-10.041, 8.582, 12.887], [-6.17, 7.841, 12.873], [-1.733, 3.382, 12.894], [-1.162, 6.528, 13.026], [-3.132, 8.705, 13.091], [-0.616, 4.743, 14.709], [-8.11, 8.273, 14.687], [1.712, 2.449, 14.689], [-1.51, 1.6, 14.702], [-3.679, 3.807, 14.682], [-5.929, 6.063, 14.699], [-5.01, 9.096, 14.76], [-7.254, 11.386, 14.728], [-2.758, 6.98, 14.813], [-9.456, 6.944, 16.177], [-0.115, 2.916, 16.176], [1.207, 4.273, 16.196], [-4.113, 5.605, 16.214], [-6.832, 9.589, 16.2], [0.314, 1.146, 16.17], [0.77, 6.05, 16.204], [-8.582, 10.025, 16.199], [2.967, 3.793, 16.219], [-7.686, 6.498, 16.198], [-2.347, 5.128, 16.226], [-1.892, 3.39, 16.242], [-9.931, 8.674, 16.23], [-5.453, 4.262, 16.241], [-6.359, 7.823, 16.249], [-0.976, 6.512, 16.269], [-4.598, 7.379, 16.25], [-3.214, 8.742, 16.287], [1.644, 2.461, 17.866], [-1.454, 1.595, 17.865], [-7.266, 11.36, 17.877], [-8.14, 8.256, 17.877], [-5.028, 9.162, 17.882], [-5.893, 6.05, 17.884], [-0.549, 4.713, 17.887], [-3.665, 3.83, 17.889], [-2.792, 6.932, 17.911], [-4.108, 5.612, 19.493], [-0.994, 6.498, 19.491], [-6.339, 7.84, 19.494], [-3.227, 8.724, 19.504], [-8.568, 10.048, 19.478], [-9.454, 6.943, 19.478], [1.224, 4.268, 19.478], [0.326, 1.15, 19.47], [-1.881, 3.385, 19.496], [-5.47, 4.252, 19.494], [-2.349, 5.144, 19.486], [-7.702, 6.472, 19.486], [-4.578, 7.376, 19.501], [-9.926, 8.692, 19.49], [-6.816, 9.585, 19.49], [-0.132, 2.912, 19.482], [2.973, 3.798, 19.487], [0.757, 6.026, 19.489], [-5.903, 6.044, 21.121], [-2.788, 6.922, 21.131], [-8.132, 8.268, 21.129], [-5.012, 9.16, 21.13], [1.648, 2.477, 21.126], [-7.244, 11.37, 21.125], [-0.555, 4.708, 21.133], [-1.456, 1.596, 21.106], [-3.674, 3.825, 21.115], [-4.107, 5.608, 22.753], [-0.989, 6.497, 22.746], [-6.334, 7.834, 22.748], [-3.222, 8.725, 22.75], [-8.563, 10.052, 22.759], [-9.454, 6.938, 22.748], [1.226, 4.273, 22.752], [0.327, 1.154, 22.752], [-1.883, 3.379, 22.756], [-5.461, 4.252, 22.74], [-2.346, 5.141, 22.748], [-7.695, 6.478, 22.745], [-4.581, 7.367, 22.747], [-9.928, 8.692, 22.756], [-6.804, 9.591, 22.751], [-0.14, 2.911, 22.751], [2.97, 3.802, 22.743], [0.762, 6.032, 22.758]]}}, {"contact_face": "(10-10)", "contact_strains_percent": [2.0, -4.8], "area_angstrom2": 80.1, "formula": "B79Ga25In20Nb48P52", "electron_barrier_eV": 0.87, "hole_barrier_eV": 0.86, "interface_energy_J_per_m2": 0.97, "rough_electron_barriers_at_the_semiconductors_upper_and_lower_faces_from_the_field_in_its_middle_eV": [1.12, 0.62], "k_mesh": [4, 4, 1], "largest_force_eV_per_angstrom": 0.117, "relaxation_settled": true, "thickest_mixed_layer_angstrom": 0.0, "contact_atoms": 127, "contact_atoms_over_3.6_angstrom_from_the_semiconductors": 89, "structure_from_the_learned_potential": {"lattice_angstrom": [[4.002, 8.004, 0.0], [-8.004, 4.002, 0.0], [1.766, -1.434, 42.593]], "species": ["Nb", "Nb", "Nb", "Nb", "Nb", "Nb", "Nb", "Nb", "B", "B", "B", "B", "B", "B", "B", "B", "B", "B", "B", "B", "B", "B", "B", "Nb", "Nb", "Nb", "Nb", "Nb", "Nb", "Nb", "Nb", "P", "P", "P", "P", "P", "P", "Ga", "Ga", "Ga", "Ga", "Ga", "P", "P", "P", "P", "P", "In", "In", "In", "In", "In", "P", "P", "P", "P", "P", "Ga", "Ga", "Ga", "Ga", "Ga", "P", "P", "P", "P", "P", "In", "In", "In", "In", "In", "P", "P", "P", "P", "P", "Ga", "Ga", "Ga", "Ga", "Ga", "P", "P", "P", "P", "P", "In", "In", "In", "In", "In", "P", "P", "P", "P", "P", "Ga", "Ga", "Ga", "Ga", "Ga", "P", "P", "P", "P", "P", "In", "In", "In", "In", "In", "P", "P", "P", "P", "P", "Ga", "Ga", "Ga", "Ga", "Ga", "P", "P", "P", "P", "P", "P", "Nb", "Nb", "Nb", "Nb", "Nb", "Nb", "Nb", "Nb", "B", "B", "B", "B", "B", "B", "B", "B", "B", "B", "B", "B", "B", "B", "B", "B", "Nb", "Nb", "Nb", "Nb", "Nb", "Nb", "Nb", "Nb", "B", "B", "B", "B", "B", "B", "B", "B", "B", "B", "B", "B", "B", "B", "B", "B", "Nb", "Nb", "Nb", "Nb", "Nb", "Nb", "Nb", "Nb", "B", "B", "B", "B", "B", "B", "B", "B", "B", "B", "B", "B", "B", "B", "B", "B", "Nb", "Nb", "Nb", "Nb", "Nb", "Nb", "Nb", "Nb", "B", "B", "B", "B", "B", "B", "B", "B", "B", "B", "B", "B", "B", "B", "B", "B"], "cartesian_positions_angstrom": [[-1.762, 10.429, -17.212], [-2.774, 3.411, -17.206], [-3.749, 6.421, -17.206], [2.223, 8.426, -17.201], [-6.775, 5.449, -17.207], [-4.753, 9.437, -17.202], [-0.754, 7.408, -17.199], [0.248, 4.405, -17.198], [-4.77, 4.433, -16.307], [-5.718, 7.456, -16.3], [-3.777, 11.453, -16.303], [-0.804, 2.41, -16.3], [-1.758, 5.403, -16.3], [0.218, 9.405, -16.284], [-2.742, 8.402, -16.283], [1.243, 6.418, -16.278], [-6.284, 3.97, -15.444], [-0.244, 5.878, -15.434], [-2.286, 1.909, -15.422], [-4.236, 7.924, -15.408], [-3.266, 4.896, -15.397], [2.725, 6.962, -15.382], [-1.272, 8.902, -15.347], [-3.277, 9.942, -14.615], [-1.247, 3.895, -14.587], [-4.278, 2.926, -14.567], [-5.254, 5.956, -14.563], [-2.265, 6.826, -14.525], [0.677, 7.911, -14.506], [1.798, 4.975, -14.51], [-0.276, 0.952, -14.512], [-6.24, 3.883, -13.416], [-2.335, 1.927, -13.372], [0.778, 2.96, -13.297], [-0.234, 5.895, -13.118], [-3.743, 6.178, -12.571], [-4.625, 9.694, -12.555], [0.003, 8.019, -11.682], [3.782, 7.83, -11.597], [-3.969, 4.063, -11.584], [0.12, 4.142, -11.322], [-4.006, 7.979, -11.178], [-6.069, 3.968, -10.252], [-1.971, 3.948, -10.189], [1.893, 8.05, -10.159], [-1.893, 8.045, -10.134], [1.996, 4.006, -9.91], [-1.976, 5.986, -8.629], [-1.966, 10.046, -8.596], [-6.048, 5.894, -8.559], [-2.008, 2.004, -8.572], [1.995, 6.093, -8.517], [0.004, 10.021, -7.011], [-3.994, 5.988, -7.057], [-3.972, 10.021, -7.025], [-0.024, 1.98, -7.003], [-0.022, 6.009, -7.006], [-4.002, 4.002, -5.714], [-4.002, 8.004, -5.714], [0.0, 0.0, -5.714], [0.0, 4.002, -5.714], [0.0, 8.004, -5.714], [-6.003, 4.002, -4.406], [2.001, 4.002, -4.406], [2.001, 8.004, -4.406], [-2.001, 4.002, -4.406], [-2.001, 8.004, -4.406], [-2.001, 10.005, -2.857], [-6.003, 6.003, -2.857], [2.001, 6.003, -2.857], [-2.001, 2.001, -2.857], [-2.001, 6.003, -2.857], [0.0, 10.005, -1.308], [-4.002, 6.003, -1.308], [-4.002, 10.005, -1.308], [0.0, 2.001, -1.308], [0.0, 6.003, -1.308], [-4.002, 4.002, 0.0], [-4.002, 8.004, 0.0], [0.0, 0.0, 0.0], [0.0, 4.002, 0.0], [0.0, 8.004, 0.0], [-6.003, 4.002, 1.308], [2.001, 4.002, 1.308], [2.001, 8.004, 1.308], [-2.001, 4.002, 1.308], [-2.001, 8.004, 1.308], [-2.001, 10.005, 2.857], [-6.003, 6.003, 2.857], [2.001, 6.003, 2.857], [-2.001, 2.001, 2.857], [-2.001, 6.003, 2.857], [0.0, 10.005, 4.406], [-4.002, 6.003, 4.406], [-4.002, 10.005, 4.406], [0.0, 2.001, 4.406], [0.0, 6.003, 4.406], [-4.002, 4.002, 5.714], [-4.002, 8.004, 5.714], [0.0, 0.0, 5.714], [0.0, 4.002, 5.714], [0.0, 8.004, 5.714], [-5.977, 3.992, 7.02], [2.03, 3.955, 7.028], [2.001, 7.999, 6.997], [-2.029, 4.042, 7.029], [-2.026, 7.998, 7.019], [-2.086, 2.01, 8.525], [2.086, 5.986, 8.527], [-2.002, 9.998, 8.572], [-5.851, 5.959, 8.628], [-2.154, 6.037, 8.633], [0.0, 2.002, 9.93], [0.0, 5.979, 9.934], [-0.044, 9.946, 10.173], [-3.956, 10.038, 10.176], [-4.005, 5.991, 10.406], [0.001, 3.988, 11.187], [-0.173, 0.109, 11.299], [0.184, 7.872, 11.302], [-3.98, 3.751, 11.808], [-4.022, 8.232, 11.815], [-1.745, 3.522, 12.583], [1.745, 4.447, 12.586], [2.004, 7.991, 12.999], [-6.995, 4.889, 13.292], [-1.004, 7.081, 13.294], [-4.0, 5.99, 13.46], [-1.052, 1.966, 14.546], [1.061, 6.006, 14.546], [-1.974, 5.012, 14.602], [-6.023, 6.961, 14.603], [-5.02, 3.999, 14.608], [-2.974, 7.972, 14.611], [-4.038, 11.009, 14.632], [0.045, 8.964, 14.632], [-1.997, 9.988, 15.402], [-3.008, 2.984, 15.452], [-4.989, 8.986, 15.452], [0.002, 3.984, 15.452], [-7.019, 4.984, 15.486], [-0.977, 6.987, 15.487], [-3.999, 5.985, 15.495], [2.005, 7.986, 15.517], [-1.5, 3.48, 16.334], [1.505, 4.488, 16.335], [-4.504, 2.482, 16.345], [-3.494, 9.489, 16.347], [-0.5, 0.48, 16.371], [0.506, 7.49, 16.373], [-5.502, 5.471, 16.379], [-2.497, 6.5, 16.381], [-0.492, 5.486, 17.258], [0.498, 2.486, 17.258], [-1.494, 8.497, 17.262], [-6.504, 3.478, 17.261], [-3.494, 4.485, 17.263], [-4.505, 7.49, 17.263], [2.506, 6.479, 17.269], [-2.5, 1.493, 17.27], [0.5, 7.49, 18.184], [1.503, 4.484, 18.17], [-3.498, 9.485, 18.172], [-2.499, 6.492, 18.182], [-1.498, 3.486, 18.169], [-0.496, 0.48, 18.183], [-5.5, 5.48, 18.182], [-4.502, 2.487, 18.171], [-0.998, 6.992, 19.082], [0.003, 3.985, 19.08], [-5.001, 8.985, 19.084], [-3.998, 5.987, 19.084], [-2.998, 2.989, 19.084], [2.003, 7.987, 19.083], [-7.0, 4.982, 19.081], [-1.998, 9.989, 19.082], [-1.994, 4.988, 19.978], [-0.996, 1.988, 19.979], [-6.0, 6.988, 19.98], [-4.997, 3.987, 19.982], [0.004, 8.995, 19.983], [1.005, 5.985, 19.981], [-3.998, 10.987, 19.982], [-2.998, 7.992, 19.983], [-0.996, 6.988, 20.881], [0.004, 3.984, 20.882], [-5.0, 8.986, 20.884], [-3.997, 5.988, 20.881], [-2.999, 2.988, 20.883], [2.003, 7.987, 20.88], [-7.001, 4.985, 20.88], [-1.998, 9.991, 20.885], [-2.493, 6.489, 21.782], [-1.497, 3.485, 21.783], [1.506, 4.483, 21.786], [-5.499, 5.488, 21.784], [-4.5, 2.49, 21.787], [0.503, 7.487, 21.782], [-0.501, 0.483, 21.78], [-3.498, 9.49, 21.787], [-3.499, 4.494, 22.684], [-2.501, 1.486, 22.678], [0.508, 2.483, 22.683], [-6.5, 3.495, 22.689], [-1.495, 8.493, 22.682], [-0.492, 5.486, 22.681], [2.504, 6.486, 22.684], [-4.496, 7.486, 22.684], [-2.492, 6.49, 23.58], [-1.498, 3.482, 23.579], [1.51, 4.473, 23.594], [-5.498, 5.492, 23.587], [-4.504, 2.5, 23.591], [0.503, 7.484, 23.584], [-0.503, 0.483, 23.578], [-3.499, 9.493, 23.584], [-3.985, 5.995, 24.492], [-3.005, 2.99, 24.482], [0.01, 3.975, 24.481], [-7.008, 4.987, 24.491], [-1.998, 10.005, 24.485], [-0.989, 6.987, 24.486], [1.996, 7.983, 24.487], [-4.996, 8.982, 24.49]]}, "structure_relaxed_in_r2scan": {"lattice_angstrom": [[4.002, 8.004, 0.0], [-8.004, 4.002, 0.0], [1.751, -1.418, 42.726]], "species": ["Nb", "Nb", "Nb", "Nb", "Nb", "Nb", "Nb", "Nb", "B", "B", "B", "B", "B", "B", "B", "B", "B", "B", "B", "B", "B", "B", "B", "Nb", "Nb", "Nb", "Nb", "Nb", "Nb", "Nb", "Nb", "P", "P", "P", "P", "P", "P", "Ga", "Ga", "Ga", "Ga", "Ga", "P", "P", "P", "P", "P", "In", "In", "In", "In", "In", "P", "P", "P", "P", "P", "Ga", "Ga", "Ga", "Ga", "Ga", "P", "P", "P", "P", "P", "In", "In", "In", "In", "In", "P", "P", "P", "P", "P", "Ga", "Ga", "Ga", "Ga", "Ga", "P", "P", "P", "P", "P", "In", "In", "In", "In", "In", "P", "P", "P", "P", "P", "Ga", "Ga", "Ga", "Ga", "Ga", "P", "P", "P", "P", "P", "In", "In", "In", "In", "In", "P", "P", "P", "P", "P", "Ga", "Ga", "Ga", "Ga", "Ga", "P", "P", "P", "P", "P", "P", "Nb", "Nb", "Nb", "Nb", "Nb", "Nb", "Nb", "Nb", "B", "B", "B", "B", "B", "B", "B", "B", "B", "B", "B", "B", "B", "B", "B", "B", "Nb", "Nb", "Nb", "Nb", "Nb", "Nb", "Nb", "Nb", "B", "B", "B", "B", "B", "B", "B", "B", "B", "B", "B", "B", "B", "B", "B", "B", "Nb", "Nb", "Nb", "Nb", "Nb", "Nb", "Nb", "Nb", "B", "B", "B", "B", "B", "B", "B", "B", "B", "B", "B", "B", "B", "B", "B", "B", "Nb", "Nb", "Nb", "Nb", "Nb", "Nb", "Nb", "Nb", "B", "B", "B", "B", "B", "B", "B", "B", "B", "B", "B", "B", "B", "B", "B", "B"], "cartesian_positions_angstrom": [[-1.741, 10.41, -17.319], [-2.746, 3.403, -17.313], [-3.744, 6.401, -17.288], [2.254, 8.408, -17.311], [-6.764, 5.429, -17.309], [-4.748, 9.416, -17.285], [-0.744, 7.407, -17.303], [0.252, 4.376, -17.306], [-4.748, 4.419, -16.392], [-5.731, 7.427, -16.361], [-3.762, 11.43, -16.364], [-0.755, 2.403, -16.355], [-1.749, 5.39, -16.386], [0.237, 9.398, -16.385], [-2.735, 8.39, -16.349], [1.261, 6.406, -16.376], [-6.271, 3.963, -15.514], [-0.231, 5.847, -15.546], [-2.263, 1.889, -15.494], [-4.228, 7.905, -15.472], [-3.249, 4.872, -15.447], [2.74, 6.952, -15.447], [-1.27, 8.884, -15.424], [-3.253, 9.922, -14.688], [-1.236, 3.881, -14.674], [-4.27, 2.895, -14.697], [-5.247, 5.932, -14.643], [-2.231, 6.797, -14.594], [0.712, 7.893, -14.649], [1.781, 4.982, -14.581], [-0.259, 0.923, -14.563], [-6.178, 3.837, -13.466], [-2.35, 1.899, -13.41], [0.786, 2.976, -13.376], [-0.201, 6.054, -13.084], [-3.772, 6.183, -12.626], [-4.611, 9.683, -12.623], [-0.003, 7.645, -11.327], [3.741, 7.879, -11.774], [-3.955, 4.326, -11.301], [0.136, 4.099, -11.414], [-4.047, 7.976, -11.218], [-6.092, 4.001, -10.285], [-1.922, 3.969, -10.149], [1.975, 8.034, -10.122], [-1.972, 8.048, -10.083], [1.973, 4.005, -9.936], [-1.984, 5.998, -8.567], [-1.962, 10.093, -8.599], [-6.064, 5.906, -8.56], [-2.019, 2.006, -8.549], [2.018, 6.061, -8.504], [-0.005, 10.023, -7.01], [-4.015, 5.989, -7.047], [-3.958, 10.021, -7.021], [-0.027, 1.983, -6.999], [-0.004, 6.01, -7.002], [-4.002, 4.002, -5.714], [-4.002, 8.004, -5.714], [0.0, 0.0, -5.714], [0.0, 4.002, -5.714], [0.0, 8.004, -5.714], [-6.003, 4.002, -4.406], [2.001, 4.002, -4.406], [2.001, 8.004, -4.406], [-2.001, 4.002, -4.406], [-2.001, 8.004, -4.406], [-2.001, 10.005, -2.857], [-6.003, 6.003, -2.857], [2.001, 6.003, -2.857], [-2.001, 2.001, -2.857], [-2.001, 6.003, -2.857], [0.0, 10.005, -1.308], [-4.002, 6.003, -1.308], [-4.002, 10.005, -1.308], [0.0, 2.001, -1.308], [0.0, 6.003, -1.308], [-4.002, 4.002, 0.0], [-4.002, 8.004, 0.0], [0.0, 0.0, 0.0], [0.0, 4.002, 0.0], [0.0, 8.004, 0.0], [-6.003, 4.002, 1.308], [2.001, 4.002, 1.308], [2.001, 8.004, 1.308], [-2.001, 4.002, 1.308], [-2.001, 8.004, 1.308], [-2.001, 10.005, 2.857], [-6.003, 6.003, 2.857], [2.001, 6.003, 2.857], [-2.001, 2.001, 2.857], [-2.001, 6.003, 2.857], [0.0, 10.005, 4.406], [-4.002, 6.003, 4.406], [-4.002, 10.005, 4.406], [0.0, 2.001, 4.406], [0.0, 6.003, 4.406], [-4.002, 4.002, 5.714], [-4.002, 8.004, 5.714], [0.0, 0.0, 5.714], [0.0, 4.002, 5.714], [0.0, 8.004, 5.714], [-5.976, 4.008, 7.024], [2.031, 3.942, 7.026], [2.001, 8.001, 6.992], [-2.03, 4.057, 7.026], [-2.027, 7.99, 7.024], [-2.09, 2.019, 8.506], [2.093, 5.978, 8.508], [-1.999, 10.001, 8.556], [-5.834, 5.962, 8.656], [-2.167, 6.037, 8.659], [-0.012, 2.007, 9.916], [0.015, 5.982, 9.92], [-0.038, 9.936, 10.154], [-3.96, 10.058, 10.155], [-4.001, 5.996, 10.462], [0.001, 3.992, 11.166], [-0.18, 0.112, 11.284], [0.184, 7.877, 11.286], [-4.005, 3.696, 11.829], [-3.995, 8.287, 11.824], [-1.747, 3.531, 12.572], [1.753, 4.443, 12.571], [2.003, 7.987, 13.0], [-6.997, 4.883, 13.24], [-0.998, 7.092, 13.242], [-4.001, 5.992, 13.419], [-1.058, 1.971, 14.529], [1.066, 6.005, 14.524], [-1.975, 5.017, 14.574], [-6.026, 6.96, 14.573], [-5.028, 4.008, 14.583], [-2.967, 7.968, 14.585], [-4.041, 11.011, 14.606], [0.04, 8.967, 14.605], [-1.998, 9.991, 15.383], [-3.013, 2.997, 15.406], [-4.986, 8.977, 15.409], [0.003, 3.987, 15.429], [-7.018, 4.986, 15.476], [-0.979, 6.987, 15.479], [-4.0, 5.988, 15.47], [2.006, 7.988, 15.498], [-1.498, 3.48, 16.298], [1.503, 4.496, 16.298], [-4.501, 2.477, 16.312], [-3.496, 9.496, 16.313], [-0.498, 0.469, 16.338], [0.503, 7.503, 16.34], [-5.505, 5.467, 16.359], [-2.492, 6.506, 16.362], [-0.494, 5.493, 17.264], [0.501, 2.48, 17.264], [-1.502, 8.497, 17.272], [-6.495, 3.476, 17.267], [-3.495, 4.484, 17.267], [-4.502, 7.495, 17.263], [2.509, 6.485, 17.262], [-2.501, 1.489, 17.26], [0.504, 7.49, 18.172], [1.506, 4.486, 18.161], [-3.498, 9.486, 18.163], [-2.497, 6.492, 18.173], [-1.5, 3.489, 18.157], [-0.498, 0.485, 18.17], [-5.499, 5.486, 18.172], [-4.499, 2.491, 18.166], [-0.998, 6.992, 19.08], [0.005, 3.989, 19.074], [-5.004, 8.99, 19.078], [-4.0, 5.988, 19.081], [-2.995, 2.983, 19.075], [2.002, 7.992, 19.077], [-6.999, 4.98, 19.076], [-1.997, 9.99, 19.077], [-1.996, 4.986, 19.987], [-0.999, 1.99, 19.988], [-5.998, 6.985, 19.987], [-4.996, 3.99, 19.991], [0.002, 8.992, 19.995], [1.007, 5.984, 19.991], [-3.999, 10.984, 19.989], [-3.0, 7.995, 19.993], [-0.999, 6.988, 20.89], [0.004, 3.982, 20.89], [-4.998, 8.988, 20.892], [-3.995, 5.988, 20.885], [-2.996, 2.988, 20.892], [2.004, 7.989, 20.885], [-6.999, 4.985, 20.888], [-1.999, 9.997, 20.89], [-2.496, 6.491, 21.808], [-1.495, 3.485, 21.807], [1.505, 4.483, 21.81], [-5.499, 5.487, 21.814], [-4.502, 2.491, 21.812], [0.504, 7.488, 21.809], [-0.5, 0.484, 21.804], [-3.5, 9.492, 21.809], [-3.497, 4.495, 22.695], [-2.507, 1.485, 22.704], [0.508, 2.483, 22.699], [-6.506, 3.496, 22.702], [-1.492, 8.492, 22.704], [-0.49, 5.487, 22.7], [2.501, 6.486, 22.71], [-4.497, 7.482, 22.697], [-2.494, 6.49, 23.623], [-1.497, 3.487, 23.617], [1.51, 4.47, 23.631], [-5.499, 5.486, 23.618], [-4.507, 2.509, 23.631], [0.502, 7.485, 23.612], [-0.5, 0.485, 23.609], [-3.496, 9.489, 23.622], [-3.995, 5.989, 24.542], [-3.004, 2.999, 24.521], [0.001, 3.979, 24.523], [-7.003, 4.985, 24.538], [-2.005, 10.003, 24.53], [-0.997, 6.991, 24.531], [2.0, 7.986, 24.524], [-4.99, 8.981, 24.528]]}}, {"contact_face": "(0001)", "contact_strains_percent": [1.5, -5.3], "area_angstrom2": 96.1, "formula": "B96Ga30In25Nb58P60", "electron_barrier_eV": 0.98, "hole_barrier_eV": 0.75, "interface_energy_J_per_m2": 1.21, "rough_electron_barriers_at_the_semiconductors_upper_and_lower_faces_from_the_field_in_its_middle_eV": [0.75, 1.21], "k_mesh": [4, 4, 1], "largest_force_eV_per_angstrom": 0.091, "relaxation_settled": true, "thickest_mixed_layer_angstrom": 0.0, "contact_atoms": 154, "contact_atoms_over_3.6_angstrom_from_the_semiconductors": 114, "structure_from_the_learned_potential": {"lattice_angstrom": [[4.002, 8.004, 0.0], [-8.004, 8.004, 0.0], [0.435, -3.38, 42.551]], "species": ["B", "B", "B", "B", "B", "B", "B", "B", "B", "B", "B", "B", "B", "B", "B", "B", "B", "B", "B", "B", "B", "B", "B", "B", "Nb", "Nb", "Nb", "Nb", "Nb", "Nb", "Nb", "Nb", "Nb", "Nb", "Nb", "Ga", "P", "P", "P", "P", "P", "P", "Ga", "Ga", "Ga", "Ga", "Ga", "Ga", "P", "P", "P", "P", "P", "P", "In", "In", "In", "In", "In", "In", "P", "P", "P", "P", "P", "P", "Ga", "Ga", "Ga", "Ga", "Ga", "Ga", "P", "P", "P", "P", "P", "P", "In", "In", "In", "In", "In", "In", "P", "P", "P", "P", "P", "P", "Ga", "Ga", "Ga", "Ga", "Ga", "Ga", "P", "P", "P", "P", "P", "P", "In", "In", "In", "In", "In", "In", "P", "P", "P", "P", "P", "P", "Ga", "Ga", "Ga", "Ga", "Ga", "Ga", "P", "P", "P", "P", "P", "P", "In", "In", "In", "In", "In", "In", "P", "P", "P", "P", "P", "P", "Ga", "Ga", "Ga", "Ga", "In", "Ga", "P", "P", "P", "P", "P", "P", "Nb", "Nb", "Nb", "Nb", "Nb", "Nb", "Nb", "Nb", "Nb", "Nb", "Nb", "B", "B", "B", "B", "B", "B", "B", "B", "B", "B", "B", "B", "B", "B", "B", "B", "B", "B", "B", "B", "B", "B", "B", "B", "Nb", "Nb", "Nb", "Nb", "Nb", "Nb", "Nb", "Nb", "Nb", "Nb", "Nb", "Nb", "B", "B", "B", "B", "B", "B", "B", "B", "B", "B", "B", "B", "B", "B", "B", "B", "B", "B", "B", "B", "B", "B", "B", "B", "Nb", "Nb", "Nb", "Nb", "Nb", "Nb", "Nb", "Nb", "Nb", "Nb", "Nb", "Nb", "B", "B", "B", "B", "B", "B", "B", "B", "B", "B", "B", "B", "B", "B", "B", "B", "B", "B", "B", "B", "B", "B", "B", "B", "Nb", "Nb", "Nb", "Nb", "Nb", "Nb", "Nb", "Nb", "Nb", "Nb", "Nb", "Nb"], "cartesian_positions_angstrom": [[-6.318, 7.636, -16.157], [-1.881, 8.436, -16.151], [-1.982, 10.261, -16.164], [-2.207, 13.82, -16.16], [-4.866, 8.499, -16.12], [-3.34, 7.569, -16.116], [-4.97, 10.284, -16.103], [2.808, 5.818, -16.092], [-3.634, 12.937, -16.112], [1.009, 10.255, -16.088], [-0.552, 11.147, -16.108], [-3.229, 5.788, -16.095], [0.132, 0.513, -16.077], [2.696, 7.609, -16.071], [1.118, 8.468, -16.067], [-0.324, 7.562, -16.069], [-3.483, 11.189, -16.091], [0.021, 2.278, -16.033], [-4.714, 4.89, -16.071], [-0.209, 5.8, -16.028], [-1.549, 3.158, -16.007], [1.366, 4.918, -16.007], [-1.674, 4.902, -16.003], [1.491, 3.172, -16.004], [-3.382, 9.386, -14.588], [-3.69, 14.725, -14.568], [-0.499, 9.37, -14.566], [-4.829, 6.676, -14.573], [2.526, 9.421, -14.43], [1.297, 6.657, -14.426], [-6.402, 9.401, -14.428], [-1.799, 6.665, -14.427], [-4.913, 12.033, -14.42], [-3.246, 4.04, -14.412], [-0.076, 4.033, -14.37], [-2.042, 11.732, -13.672], [-3.619, 5.934, -12.614], [-4.905, 14.008, -12.61], [-4.708, 10.013, -12.6], [0.737, 9.989, -12.586], [-0.029, 2.108, -12.575], [-0.201, 6.083, -12.54], [-2.635, 8.252, -12.264], [-6.761, 7.823, -12.164], [-4.349, 12.034, -11.388], [-3.824, 3.973, -11.334], [-0.071, 4.058, -11.255], [0.417, 8.01, -11.093], [-2.089, 12.013, -10.366], [-5.538, 7.94, -10.202], [2.453, 7.966, -10.084], [-1.737, 8.124, -10.123], [1.852, 4.005, -9.915], [-1.99, 3.997, -9.909], [-2.043, 14.024, -8.694], [-6.068, 9.841, -8.632], [-2.046, 10.127, -8.608], [-2.034, 6.102, -8.55], [2.008, 9.885, -8.509], [1.996, 6.085, -8.489], [-0.039, 10.018, -7.026], [-4.059, 6.006, -7.045], [-4.041, 10.006, -7.05], [-3.966, 13.99, -7.013], [0.012, 1.981, -6.984], [-0.028, 6.027, -6.992], [-4.002, 4.002, -5.714], [-4.002, 8.004, -5.714], [-4.002, 12.006, -5.714], [0.0, 0.0, -5.714], [0.0, 4.002, -5.714], [0.0, 8.004, -5.714], [-2.001, 12.006, -4.406], [-6.003, 8.004, -4.406], [-6.003, 12.006, -4.406], [2.001, 8.004, -4.406], [-2.001, 4.002, -4.406], [-2.001, 8.004, -4.406], [-2.001, 10.005, -2.857], [-6.003, 6.003, -2.857], [-6.003, 10.005, -2.857], [2.001, 6.003, -2.857], [-2.001, 2.001, -2.857], [-2.001, 6.003, -2.857], [0.0, 10.005, -1.308], [-4.002, 6.003, -1.308], [-4.002, 10.005, -1.308], [-4.002, 14.007, -1.308], [0.0, 2.001, -1.308], [0.0, 6.003, -1.308], [-4.002, 4.002, 0.0], [-4.002, 8.004, 0.0], [-4.002, 12.006, 0.0], [0.0, 0.0, 0.0], [0.0, 4.002, 0.0], [0.0, 8.004, 0.0], [-2.001, 12.006, 1.308], [-6.003, 8.004, 1.308], [-6.003, 12.006, 1.308], [2.001, 8.004, 1.308], [-2.001, 4.002, 1.308], [-2.001, 8.004, 1.308], [-2.001, 10.005, 2.857], [-6.003, 6.003, 2.857], [-6.003, 10.005, 2.857], [2.001, 6.003, 2.857], [-2.001, 2.001, 2.857], [-2.001, 6.003, 2.857], [0.0, 10.005, 4.406], [-4.002, 6.003, 4.406], [-4.002, 10.005, 4.406], [-4.002, 14.007, 4.406], [0.0, 2.001, 4.406], [0.0, 6.003, 4.406], [-4.002, 4.002, 5.714], [-4.002, 8.004, 5.714], [-4.002, 12.006, 5.714], [0.0, 0.0, 5.714], [0.0, 4.002, 5.714], [0.0, 8.004, 5.714], [-1.993, 11.909, 6.978], [-6.005, 8.072, 6.965], [-6.032, 12.101, 7.037], [1.985, 7.989, 7.061], [-1.987, 4.014, 7.084], [-1.975, 7.913, 7.028], [-6.002, 5.993, 8.328], [-6.058, 10.081, 8.507], [-1.928, 9.903, 8.544], [1.978, 9.991, 8.617], [1.844, 6.046, 8.72], [-1.855, 5.991, 8.722], [-3.931, 13.971, 9.91], [-4.08, 5.994, 9.921], [-4.005, 9.98, 9.985], [0.014, 2.035, 10.138], [-0.015, 9.872, 10.23], [-0.006, 6.111, 10.548], [-3.721, 11.985, 11.149], [-7.898, 7.954, 11.159], [-0.113, 12.001, 11.162], [-4.265, 7.982, 11.173], [0.096, 3.873, 12.005], [-0.074, 8.178, 12.07], [-6.096, 7.746, 12.674], [-1.912, 12.253, 12.677], [-2.668, 7.702, 12.779], [2.482, 7.666, 12.782], [-2.532, 4.311, 12.813], [-5.256, 12.274, 12.815], [-1.997, 13.999, 14.532], [0.319, 0.642, 14.549], [-0.317, 11.349, 14.557], [-4.63, 8.637, 14.563], [-3.356, 11.348, 14.57], [2.944, 5.994, 14.593], [-2.935, 5.998, 14.595], [1.298, 8.662, 14.638], [-1.599, 8.686, 14.652], [-1.302, 3.32, 14.662], [1.62, 3.295, 14.672], [1.39, 6.855, 16.151], [-1.383, 5.133, 16.157], [-3.568, 14.884, 16.159], [-4.43, 5.108, 16.163], [-4.55, 6.884, 16.161], [-3.444, 13.106, 16.163], [-6.113, 7.778, 16.171], [-1.882, 12.211, 16.178], [1.541, 5.103, 16.189], [-1.53, 6.884, 16.191], [-3.211, 9.56, 16.192], [-6.227, 9.529, 16.195], [-4.78, 10.424, 16.195], [-1.766, 10.456, 16.2], [-1.233, 1.533, 16.218], [2.876, 7.769, 16.212], [0.111, 4.222, 16.222], [-0.102, 7.765, 16.223], [1.236, 10.451, 16.222], [-2.871, 4.218, 16.219], [-3.097, 7.785, 16.214], [-4.894, 12.205, 16.217], [-0.211, 9.578, 16.247], [0.217, 2.405, 16.248], [1.339, 8.657, 17.892], [-5.001, 13.997, 17.866], [-3.327, 11.33, 17.876], [-1.662, 8.669, 17.886], [0.006, 5.994, 17.923], [-6.33, 11.32, 17.884], [-4.666, 8.659, 17.873], [-2.993, 5.996, 17.87], [-1.33, 3.328, 17.893], [-7.664, 8.649, 17.889], [-1.996, 13.999, 17.847], [-0.33, 11.34, 17.896], [2.903, 7.77, 19.609], [-3.436, 13.112, 19.599], [-1.772, 10.445, 19.615], [-0.104, 7.776, 19.616], [1.571, 5.103, 19.607], [-4.769, 10.44, 19.607], [-3.106, 7.775, 19.61], [-1.441, 5.106, 19.613], [0.234, 2.433, 19.611], [-6.103, 7.769, 19.601], [-4.441, 5.112, 19.606], [1.231, 10.442, 19.615], [-1.221, 1.541, 19.612], [-3.554, 14.878, 19.603], [-1.892, 12.222, 19.606], [-0.224, 9.549, 19.617], [1.451, 6.879, 19.611], [-4.888, 12.216, 19.606], [-3.225, 9.548, 19.61], [-1.56, 6.882, 19.611], [0.114, 4.208, 19.612], [-6.222, 9.543, 19.609], [-4.559, 6.879, 19.602], [-2.893, 4.215, 19.613], [1.346, 8.658, 21.329], [-4.994, 13.998, 21.327], [-3.334, 11.334, 21.33], [-1.663, 8.662, 21.338], [0.01, 5.99, 21.322], [-6.33, 11.327, 21.326], [-4.669, 8.662, 21.329], [-2.999, 5.994, 21.331], [-1.324, 3.321, 21.325], [-7.663, 8.659, 21.323], [-1.999, 14.002, 21.331], [-0.328, 11.332, 21.328], [2.905, 7.773, 23.062], [-3.442, 13.118, 23.05], [-1.773, 10.448, 23.037], [-0.092, 7.766, 23.046], [1.571, 5.101, 23.056], [-4.778, 10.446, 23.05], [-3.111, 7.773, 23.04], [-1.429, 5.096, 23.046], [0.236, 2.432, 23.059], [-6.112, 7.781, 23.055], [-4.441, 5.107, 23.042], [1.24, 10.437, 23.045], [-1.214, 1.535, 23.055], [-3.561, 14.889, 23.06], [-1.894, 12.223, 23.045], [-0.212, 9.547, 23.038], [1.453, 6.873, 23.051], [-4.896, 12.22, 23.057], [-3.232, 9.553, 23.045], [-1.55, 6.871, 23.038], [0.118, 4.202, 23.051], [-6.23, 9.547, 23.062], [-4.564, 6.884, 23.046], [-2.884, 4.208, 23.041], [1.345, 8.654, 24.776], [-4.994, 14.006, 24.803], [-3.337, 11.342, 24.762], [-1.659, 8.661, 24.711], [0.014, 5.978, 24.77], [-6.333, 11.32, 24.804], [-4.667, 8.668, 24.776], [-2.998, 5.996, 24.743], [-1.323, 3.296, 24.78], [-7.663, 8.662, 24.818], [-2.001, 14.024, 24.774], [-0.326, 11.323, 24.747]]}, "structure_relaxed_in_r2scan": {"lattice_angstrom": [[4.002, 8.004, 0.0], [-8.004, 8.004, 0.0], [0.43, -3.38, 42.492]], "species": ["B", "B", "B", "B", "B", "B", "B", "B", "B", "B", "B", "B", "B", "B", "B", "B", "B", "B", "B", "B", "B", "B", "B", "B", "Nb", "Nb", "Nb", "Nb", "Nb", "Nb", "Nb", "Nb", "Nb", "Nb", "Nb", "Ga", "P", "P", "P", "P", "P", "P", "Ga", "Ga", "Ga", "Ga", "Ga", "Ga", "P", "P", "P", "P", "P", "P", "In", "In", "In", "In", "In", "In", "P", "P", "P", "P", "P", "P", "Ga", "Ga", "Ga", "Ga", "Ga", "Ga", "P", "P", "P", "P", "P", "P", "In", "In", "In", "In", "In", "In", "P", "P", "P", "P", "P", "P", "Ga", "Ga", "Ga", "Ga", "Ga", "Ga", "P", "P", "P", "P", "P", "P", "In", "In", "In", "In", "In", "In", "P", "P", "P", "P", "P", "P", "Ga", "Ga", "Ga", "Ga", "Ga", "Ga", "P", "P", "P", "P", "P", "P", "In", "In", "In", "In", "In", "In", "P", "P", "P", "P", "P", "P", "Ga", "Ga", "Ga", "Ga", "In", "Ga", "P", "P", "P", "P", "P", "P", "Nb", "Nb", "Nb", "Nb", "Nb", "Nb", "Nb", "Nb", "Nb", "Nb", "Nb", "B", "B", "B", "B", "B", "B", "B", "B", "B", "B", "B", "B", "B", "B", "B", "B", "B", "B", "B", "B", "B", "B", "B", "B", "Nb", "Nb", "Nb", "Nb", "Nb", "Nb", "Nb", "Nb", "Nb", "Nb", "Nb", "Nb", "B", "B", "B", "B", "B", "B", "B", "B", "B", "B", "B", "B", "B", "B", "B", "B", "B", "B", "B", "B", "B", "B", "B", "B", "Nb", "Nb", "Nb", "Nb", "Nb", "Nb", "Nb", "Nb", "Nb", "Nb", "Nb", "Nb", "B", "B", "B", "B", "B", "B", "B", "B", "B", "B", "B", "B", "B", "B", "B", "B", "B", "B", "B", "B", "B", "B", "B", "B", "Nb", "Nb", "Nb", "Nb", "Nb", "Nb", "Nb", "Nb", "Nb", "Nb", "Nb", "Nb"], "cartesian_positions_angstrom": [[-6.322, 7.637, -16.165], [-1.877, 8.445, -16.156], [-1.98, 10.268, -16.174], [-2.202, 13.821, -16.161], [-4.866, 8.498, -16.132], [-3.329, 7.574, -16.127], [-4.977, 10.279, -16.14], [2.809, 5.823, -16.119], [-3.64, 12.939, -16.122], [1.01, 10.26, -16.104], [-0.543, 11.152, -16.113], [-3.219, 5.8, -16.112], [0.138, 0.509, -16.088], [2.7, 7.61, -16.087], [1.119, 8.476, -16.083], [-0.326, 7.576, -16.073], [-3.503, 11.182, -16.107], [0.018, 2.276, -16.075], [-4.687, 4.902, -16.085], [-0.209, 5.816, -16.07], [-1.547, 3.158, -16.018], [1.362, 4.93, -16.032], [-1.667, 4.91, -16.022], [1.479, 3.173, -16.029], [-3.382, 9.409, -14.622], [-3.683, 14.68, -14.569], [-0.511, 9.415, -14.568], [-4.819, 6.671, -14.585], [2.524, 9.419, -14.452], [1.314, 6.659, -14.453], [-6.417, 9.436, -14.423], [-1.779, 6.638, -14.409], [-4.915, 12.014, -14.434], [-3.264, 4.045, -14.406], [-0.083, 4.054, -14.416], [-2.082, 11.935, -13.813], [-3.546, 5.975, -12.617], [-4.951, 14.029, -12.608], [-4.705, 10.034, -12.617], [0.771, 9.93, -12.572], [-0.007, 2.131, -12.612], [-0.18, 6.06, -12.55], [-2.504, 8.386, -12.304], [-6.48, 7.64, -12.232], [-4.363, 12.047, -11.393], [-3.839, 3.977, -11.378], [-0.073, 4.034, -11.25], [0.444, 7.981, -11.006], [-2.094, 12.015, -10.386], [-5.459, 7.931, -10.185], [2.511, 7.945, -10.077], [-1.724, 8.118, -10.127], [1.856, 4.002, -9.905], [-2.016, 3.984, -9.925], [-2.032, 14.019, -8.702], [-6.066, 9.824, -8.635], [-2.043, 10.127, -8.616], [-2.042, 6.087, -8.552], [2.003, 9.865, -8.512], [2.006, 6.087, -8.472], [-0.042, 10.019, -7.027], [-4.06, 6.0, -7.038], [-4.039, 10.006, -7.054], [-3.952, 13.989, -7.009], [0.01, 1.984, -6.99], [-0.033, 6.025, -6.998], [-4.002, 4.002, -5.714], [-4.002, 8.004, -5.714], [-4.002, 12.006, -5.714], [0.0, 0.0, -5.714], [0.0, 4.002, -5.714], [0.0, 8.004, -5.714], [-2.001, 12.006, -4.406], [-6.003, 8.004, -4.406], [-6.003, 12.006, -4.406], [2.001, 8.004, -4.406], [-2.001, 4.002, -4.406], [-2.001, 8.004, -4.406], [-2.001, 10.005, -2.857], [-6.003, 6.003, -2.857], [-6.003, 10.005, -2.857], [2.001, 6.003, -2.857], [-2.001, 2.001, -2.857], [-2.001, 6.003, -2.857], [0.0, 10.005, -1.308], [-4.002, 6.003, -1.308], [-4.002, 10.005, -1.308], [-4.002, 14.007, -1.308], [0.0, 2.001, -1.308], [0.0, 6.003, -1.308], [-4.002, 4.002, 0.0], [-4.002, 8.004, 0.0], [-4.002, 12.006, 0.0], [0.0, 0.0, 0.0], [0.0, 4.002, 0.0], [0.0, 8.004, 0.0], [-2.001, 12.006, 1.308], [-6.003, 8.004, 1.308], [-6.003, 12.006, 1.308], [2.001, 8.004, 1.308], [-2.001, 4.002, 1.308], [-2.001, 8.004, 1.308], [-2.001, 10.005, 2.857], [-6.003, 6.003, 2.857], [-6.003, 10.005, 2.857], [2.001, 6.003, 2.857], [-2.001, 2.001, 2.857], [-2.001, 6.003, 2.857], [0.0, 10.005, 4.406], [-4.002, 6.003, 4.406], [-4.002, 10.005, 4.406], [-4.002, 14.007, 4.406], [0.0, 2.001, 4.406], [0.0, 6.003, 4.406], [-4.002, 4.002, 5.714], [-4.002, 8.004, 5.714], [-4.002, 12.006, 5.714], [0.0, 0.0, 5.714], [0.0, 4.002, 5.714], [0.0, 8.004, 5.714], [-1.993, 11.908, 6.977], [-6.004, 8.076, 6.965], [-6.031, 12.107, 7.035], [1.986, 7.993, 7.064], [-1.988, 4.02, 7.086], [-1.976, 7.914, 7.029], [-5.996, 5.993, 8.32], [-6.061, 10.087, 8.505], [-1.915, 9.901, 8.547], [1.98, 9.996, 8.622], [1.84, 6.046, 8.724], [-1.841, 5.995, 8.731], [-3.922, 13.975, 9.906], [-4.081, 6.0, 9.922], [-4.003, 9.99, 9.977], [0.021, 2.052, 10.147], [-0.013, 9.873, 10.243], [0.003, 6.118, 10.569], [-3.704, 11.992, 11.151], [-7.89, 7.961, 11.15], [-0.11, 12.006, 11.165], [-4.284, 7.99, 11.164], [0.113, 3.875, 12.063], [-0.079, 8.2, 12.118], [-6.107, 7.78, 12.704], [-1.896, 12.213, 12.712], [-2.759, 7.709, 12.838], [2.547, 7.693, 12.836], [-2.566, 4.28, 12.865], [-5.182, 12.269, 12.868], [-2.001, 13.999, 14.526], [0.347, 0.607, 14.591], [-0.337, 11.387, 14.608], [-4.626, 8.62, 14.6], [-3.362, 11.374, 14.623], [2.939, 5.999, 14.666], [-2.926, 5.999, 14.667], [1.301, 8.646, 14.67], [-1.599, 8.671, 14.678], [-1.295, 3.347, 14.704], [1.626, 3.318, 14.705], [1.402, 6.869, 16.179], [-1.391, 5.132, 16.184], [-3.557, 14.892, 16.205], [-4.437, 5.115, 16.202], [-4.552, 6.892, 16.185], [-3.439, 13.11, 16.197], [-6.106, 7.777, 16.218], [-1.883, 12.224, 16.228], [1.536, 5.11, 16.211], [-1.525, 6.887, 16.204], [-3.21, 9.561, 16.216], [-6.226, 9.532, 16.226], [-4.779, 10.43, 16.222], [-1.765, 10.461, 16.223], [-1.225, 1.535, 16.238], [2.883, 7.775, 16.265], [0.113, 4.231, 16.246], [-0.099, 7.765, 16.238], [1.235, 10.456, 16.239], [-2.87, 4.222, 16.266], [-3.098, 7.79, 16.261], [-4.892, 12.21, 16.274], [-0.208, 9.578, 16.267], [0.221, 2.411, 16.272], [1.339, 8.664, 17.949], [-4.996, 13.996, 17.907], [-3.326, 11.333, 17.947], [-1.665, 8.678, 17.939], [0.004, 5.995, 17.925], [-6.329, 11.322, 17.954], [-4.663, 8.664, 17.947], [-2.996, 6.002, 17.907], [-1.334, 3.337, 17.952], [-7.667, 8.657, 17.984], [-1.995, 14.005, 17.904], [-0.328, 11.343, 17.973], [2.896, 7.772, 19.624], [-3.44, 13.118, 19.597], [-1.772, 10.444, 19.619], [-0.105, 7.781, 19.622], [1.571, 5.104, 19.608], [-4.771, 10.443, 19.608], [-3.107, 7.782, 19.617], [-1.439, 5.11, 19.604], [0.229, 2.438, 19.621], [-6.108, 7.776, 19.615], [-4.434, 5.114, 19.608], [1.232, 10.444, 19.618], [-1.225, 1.548, 19.616], [-3.561, 14.887, 19.614], [-1.89, 12.227, 19.613], [-0.225, 9.556, 19.618], [1.448, 6.887, 19.598], [-4.885, 12.219, 19.621], [-3.224, 9.553, 19.614], [-1.562, 6.894, 19.601], [0.115, 4.215, 19.621], [-6.223, 9.555, 19.625], [-4.556, 6.889, 19.604], [-2.889, 4.224, 19.614], [1.343, 8.66, 21.332], [-4.994, 13.993, 21.31], [-3.336, 11.342, 21.302], [-1.66, 8.663, 21.343], [0.003, 5.997, 21.274], [-6.337, 11.338, 21.322], [-4.672, 8.672, 21.315], [-3.005, 6.001, 21.29], [-1.33, 3.328, 21.317], [-7.666, 8.667, 21.309], [-1.998, 14.003, 21.287], [-0.325, 11.335, 21.295], [2.904, 7.775, 23.02], [-3.44, 13.121, 22.994], [-1.775, 10.452, 22.99], [-0.096, 7.767, 23.012], [1.566, 5.108, 23.009], [-4.781, 10.449, 22.996], [-3.109, 7.774, 23.008], [-1.433, 5.105, 22.997], [0.231, 2.436, 23.008], [-6.112, 7.783, 23.003], [-4.44, 5.112, 22.994], [1.235, 10.44, 23.001], [-1.219, 1.545, 23.012], [-3.559, 14.896, 23.008], [-1.891, 12.231, 22.992], [-0.218, 9.556, 23.007], [1.45, 6.88, 23.0], [-4.895, 12.228, 23.015], [-3.233, 9.564, 23.007], [-1.553, 6.88, 22.99], [0.112, 4.217, 22.999], [-6.234, 9.554, 23.024], [-4.563, 6.89, 22.996], [-2.888, 4.219, 22.991], [1.348, 8.664, 24.686], [-5.01, 14.008, 24.694], [-3.346, 11.355, 24.653], [-1.656, 8.667, 24.657], [0.014, 5.978, 24.675], [-6.332, 11.329, 24.686], [-4.682, 8.678, 24.692], [-3.001, 5.996, 24.66], [-1.33, 3.315, 24.669], [-7.672, 8.671, 24.737], [-2.002, 14.021, 24.66], [-0.326, 11.334, 24.654]]}}], "notes_on_the_results": {"notes": ["in cells 1, 2 and 3 the two interfaces together are rich in the semiconductor's anions, as the search could choose among a face's endings and add atoms; a real contact with fewer to draw on could have another barrier", "the chemical potentials given are in the middle of the range that the two crystals allow; the search could add or remove atoms at those, as if from a reservoir, and the interface energy includes what that gained; had the two crystals been their only source, with pure elements left over, the same cells would give about 2.3 J/m², or less if those elements reacted in turn"]}, "run_times": ["structure search with the learned potential PET-MAD, 8 runs (165 to 278 atoms): 629 to 1,141 s each on 16 vCPUs (AMD EPYC, Intel Xeon).", "r²SCAN relaxation in our DFT code, 2 runs (214 to 224 atoms): 353 to 374 s each on 16 vCPUs (AMD EPYC, Intel Xeon).", "r²SCAN single point in our DFT code (214 atoms): 967 s on 16 vCPUs (AMD EPYC).", "r²SCAN single point in our DFT code, 2 runs (224 to 269 atoms): 212 to 307 s each on 60 vCPUs (AMD EPYC).", "r²SCAN relaxation in our DFT code (269 atoms): 509 s on 60 vCPUs (AMD EPYC)."]}